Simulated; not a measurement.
{"film": "amorphous InGaZnO₄", "defect": "one H in an oxygen vacancy", "method": "Plane-wave PAW DFT in VASP 6.6.1, with the potentials In_d, Ga_d_GW, Zn, O and H, at 450 eV, in a periodic amorphous cell of about 72 metal atoms, made self-consistent at the one k-point (¼, ¼, ¼). Each run begins with a rough one in PBEsol, which in a charged cell gives a BRMIX warning, as it starts from neutral atoms. Every run is a single point at a structure that r²SCAN relaxed in our DFT code, in a cell that a learned potential had quenched. A defect's structure is a minimum from a search about one site. It needn't be the lowest there, nor its charge the stable one. The cell has one defect for about 100 O, and a uniform background cancels any charge. Its O are matched to the perfect film's by the least movement, which also names any vacant site, and a distance from the defect is from the nearest of that site and its H. r²SCAN and LAK are meta-GGAs, and HSE06 is a screened hybrid. A quadrupole coupling, as NMR sees it, is C_Q = eQV_zz/h, where V_zz is the largest principal value in size of the electric field gradient at the nucleus, with the atoms at rest and no spin. η is that tensor's asymmetry, from 0 to 1, and near 1 the sign of C_Q means little. Q is 2.85783 for ²H, −25.58 for ¹⁷O, 772 for ¹¹⁵In, 107 for ⁷¹Ga and 122 for ⁶⁷Zn, in mb (Pyykkö, Mol. Phys. 116, 1328, 2018), the last good to 8%. The cores are frozen, so their polarisation is left out. The atoms described are any H, any hydroxyl's O, the nearest metal to any H on metal and, where electrons are trapped, the nearby metal or pair of metals whose spheres gain most s electrons in r²SCAN. Beside an H, those must also match the metals that hold the electrons in our DFT code. If that leaves no O or no metal, the most changed one is added, which is that within 4 Å whose 1s level the defect moves most, up or down. In, Ga and Zn count as bonded to O within 2.65, 2.35 and 2.5 Å, and to H within 2.45, 2.2 and 2.25, and H to O within 1.3.", "film's_making": "The film is modelled by 8 cubic, periodic and stoichiometric cells of 168 atoms, with no surface and no hydrogen of their own. A learned potential cooled each from a melt, at 10 K/ps from 1,900 to 700 K, at no pressure. r²SCAN relaxed the cells to zero pressure, though a cube keeps a shear stress of about 1 GPa, and aged them: it put a vacancy (neutral, and +2) or a proton at each O, or a hydride beside each metal atom, relaxed, undid that and relaxed again, and kept any form that was over 0.04 eV lower with no O–O or metal–metal bond. A wider search can still find lower ones. A sputtered or ALD film isn't made so, and its structure may differ.", "known_errors": "Against PySCF's r²SCAN with all electrons in 11 small molecules, the gradients at In, Ga and Zn were on average 10 to 12% too small with the usual potentials, and 2 to 4% with semicore ones, which free the next s and p shells. With either they were about 4% too small at O, and 3% too large at H. In four cells of amorphous InGaZnO₄, semicore potentials raised In's by 10%, Ga's by 9% and Zn's by 4%. No value here is corrected for that. In five defects' cells with the usual potentials, a cutoff of 600 eV or four k-points moved an element's in r²SCAN by under 1% on average. No larger cell was tried, and no second code has repeated a film.", "lab_check": "Against seven measured couplings of Zn, Ga and O in crystalline oxides and hydroxides, r²SCAN's median miss was 20%, which misses our bar of 15%, LAK's 20% and HSE06's 18%. r²SCAN's were 20 to 26% too small at three Ga, 43% at the one Zn, and up to 17% too large at three O. With semicore potentials, which we tried afterwards, its median miss was 18%. We found none at In or H, or in a film.", "series": "Quadrupole couplings: single H atoms in oxygen vacancies in amorphous InGaZnO₄", "cell": {"name": "cell 1, site 97", "atoms_with_no_defect": "In24 Ga24 Zn24 O96", "side_Å": 12.93, "film's_density_g/cm³": 5.84}, "charge": "−1", "hydrogen_is": "H on metal", "metals_about_the_vacant_site_in_the_perfect_film": "InGa2Zn", "atoms_within_4_Å_of_the_defect_or_described_below,_by_their_numbers_in_this_cell,_xyz_in_Å": "the vacant site: 0.19 0.09 -0.51; H 167: 0.00 0.00 0.00; Ga 32: -0.44 -0.42 1.53; Zn 66: -0.33 1.77 -0.47; Ga 30: 2.30 -0.54 -1.58; In 6: -1.27 -0.80 -2.32; O 152: -1.92 0.74 1.46; O 104: 0.84 -1.04 -2.74; O 74: 2.79 0.62 -0.15; O 134: 1.00 0.07 2.54; Ga 45: 2.05 1.14 1.46; Ga 26: 1.03 1.96 -2.51; O 128: 2.11 -2.08 -0.50; O 103: -0.91 -2.55 -1.20; O 90: 1.15 2.62 0.80; O 146: -0.97 -2.10 1.89; O 141: -2.97 -0.12 -1.31; O 80: 2.67 0.99 -2.72; Ga 28: -3.42 0.00 0.51; Zn 57: 0.89 -3.23 -1.36; O 148: -1.63 3.20 -0.69; O 142: -1.40 0.73 -3.77; In 1: -1.80 -3.35 0.47", "about_this_form": ["A wider search in r²SCAN has since found a lower form at this site and charge.", "In r²SCAN this form's highest filled level lies over the conduction edge or within 0.3 eV of it, so in a larger cell the band may take its electrons.", "The perfect film here is a lower form of the cell, to which the search for this defect led.", "Its H is bonded as at charge +1, and metals nearby trap the two further electrons. Except in Ga-rich films with no In, such forms nearly always lie over their site's form at +1 in HSE06, even with the Fermi level at the conduction edge.", "The film doesn't go back once this defect is undone, so its changes include a lasting rearrangement."], "nuclei": [{"nucleus": "²H of atom 167", "is": "an H on metal", "neighbours_(and_how_many_O_each_metal_has)": "Ga at 1.64 Å (3 O), Zn at 1.86 Å (2 O); nearest O at 2.53 and 2.73 Å", "C_Q_MHz": {"r²SCAN": 0.051, "LAK": 0.053, "HSE06": 0.053}, "η": {"r²SCAN": 0.34, "LAK": 0.32, "HSE06": 0.36}}, {"nucleus": "¹⁷O of atom 128", "is": "the most changed O within 4 Å", "neighbours_(and_how_many_O_each_metal_has)": "Ga at 1.86 Å (5 O), Ga at 1.88 Å (5 O), Zn at 1.89 Å (4 O)", "from_the_defect_Å": 2.9, "in_the_perfect_film": "Ga at 1.91 Å (4 O), Ga at 1.97 Å (5 O), Zn at 2.02 Å (5 O), Ga at 2.04 Å (6 O)", "moved_from_there_Å": 0.41, "in_the_perfect_film_in_r²SCAN": {"C_Q_MHz": -3.02, "η": 0.49}, "C_Q_MHz": {"r²SCAN": 3.95, "LAK": 3.7, "HSE06": 4.05}, "η": {"r²SCAN": 0.31, "LAK": 0.3, "HSE06": 0.31}}, {"nucleus": "⁷¹Ga of atom 32", "is": "the nearest metal to an H on metal", "neighbours": "O at 1.79, 1.83 and 1.88 Å; H at 1.64 Å; nearest metal Ga at 2.94 Å", "from_the_defect_Å": 1.64, "in_the_perfect_film": "O at 1.80, 1.86, 1.91 and 1.92 Å; nearest metal Ga at 2.93 Å", "moved_from_there_Å": 1.35, "in_the_perfect_film_in_r²SCAN": {"C_Q_MHz": -19.8, "η": 0.62}, "C_Q_MHz": {"r²SCAN": 19.4, "LAK": 19.3, "HSE06": 20.4}, "η": {"r²SCAN": 0.52, "LAK": 0.53, "HSE06": 0.51}}, {"nucleus": "⁷¹Ga of atom 26", "is": "a metal with a share of the trapped electrons", "neighbours": "O at 1.92, 1.96 and 1.97 Å; nearest metal Zn at 2.46 Å", "from_the_defect_Å": 2.87, "in_the_perfect_film": "O at 1.83, 1.84, 1.84 and 1.87 Å; nearest metal Zn at 2.90 Å", "moved_from_there_Å": 1.41, "s_electrons_gained_in_r²SCAN": 0.15, "in_the_perfect_film_in_r²SCAN": {"C_Q_MHz": 8.6, "η": 0.92}, "C_Q_MHz": {"r²SCAN": -25.1, "LAK": -26.7, "HSE06": -26.2}, "η": {"r²SCAN": 0.74, "LAK": 0.7, "HSE06": 0.72}}, {"nucleus": "⁶⁷Zn of atom 66", "is": "a metal with a share of the trapped electrons", "neighbours": "O at 1.94 and 2.13 Å; H at 1.86 Å; nearest metal Ga at 2.46 Å", "from_the_defect_Å": 1.75, "in_the_perfect_film": "O at 1.91, 1.95, 2.00 and 2.08 Å; nearest metal Ga at 3.07 Å", "moved_from_there_Å": 0.8, "s_electrons_gained_in_r²SCAN": 0.09, "in_the_perfect_film_in_r²SCAN": {"C_Q_MHz": 20.0, "η": 0.66}, "C_Q_MHz": {"r²SCAN": -20.4, "LAK": -20.8, "HSE06": -20.9}, "η": {"r²SCAN": 0.94, "LAK": 0.99, "HSE06": 0.98}}], "other_atoms_within_4_Å": {"columns": "the atom (and its neighbours), its distance from the defect in Å, C_Q in MHz in the perfect film in r²SCAN, the same here in r²SCAN, LAK and HSE06, and η here in r²SCAN", "rows": ["Ga 30 (5 O, was 6 O) 2.45 25.0 27.8 28.0 28.6 0.38", "In 6 (5 O, was 6 O) 2.48 227 332 330 350 0.18", "O 152 (InGa2, was InGaZn) 2.53 4.62 3.86 3.61 4.07 0.12", "O 104 (In2Ga, was In2GaZn) 2.59 4.19 6.00 5.77 6.12 0.30", "O 74 (Ga3) 2.68 4.98 5.68 5.41 5.86 0.36", "O 134 (InGa2) 2.73 5.28 5.06 4.59 5.35 0.23", "Ga 45 (4 O) 2.76 12.8 14.3 14.2 14.8 0.15", "O 103 (In2Zn) 2.95 4.03 5.32 4.93 5.55 0.56", "O 90 (InGaZn2) 2.98 2.60 1.51 1.48 1.59 0.88", "O 146 (InGaZn) 2.98 5.26 5.16 4.72 5.36 0.51", "O 141 (In3Ga) 3.25 2.27 3.61 3.40 3.78 0.76", "O 80 (InGa2) 3.44 5.06 3.33 3.15 3.44 0.66", "Ga 28 (5 O) 3.45 -14.7 -20.8 -21.1 -21.5 0.42", "Zn 57 (4 O, was 5 O) 3.50 -10.3 23.0 23.4 23.5 0.34", "O 148 (InGaZn) 3.60 5.46 5.80 5.51 6.02 0.25", "O 142 (InGaZn) 3.67 5.35 5.75 5.48 5.92 0.13", "In 1 (5 O) 3.84 304 258 257 271 0.44"]}, "run_times": ["r²SCAN ground state, with core levels and field gradients, in VASP, 2 runs (168 atoms): 633 to 739 s each on 16 vCPUs (AMD EPYC, Intel Xeon).", "LAK ground state, with core levels and field gradients, in VASP (168 atoms): 1,075 s on 16 vCPUs (AMD EPYC).", "HSE06 ground state, with core levels and field gradients, in VASP (168 atoms): 3,089 s on 16 vCPUs (Intel Xeon)."]}